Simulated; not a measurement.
{"formula": "CuGa2AsSe2", "space_group": "Cmc2_1", "property": "dielectric response", "method": {"name": "r²SCAN perturbation theory, at 0 K", "program": "dft", "known_error": "In our tests against measurements, in r²SCAN, electronic permittivities over 5, in transition metals' compounds, were typically 16% too high (12 crystals), and static ones under 20 in those compounds were 13% off (10, mostly measured at room temperature)."}, "notes": ["In our tests on crystals that have gaps under 1.5 eV and no Pb or Bi, the electronic permittivity was up to 40% off.", "Our six compounds of Cu had electronic permittivities 15 to 38% too high.", "The indices and the reflectance, at normal incidence, hold well below the gap and above the vibrations, and the polarisability is by Clausius and Mossotti's relation. A single permittivity is a mean over directions, and the single index and the reflectance follow from the mean electronic permittivity. The principal indices are listed lowest first, and the birefringence is their spread.", "Tensors have x along a and y in the plane of a and b, and a Born tensor is that of the atom at its site's listed position, with a row for each direction of the field.", "The listed frequencies are harmonic, at Γ and transverse, with each degenerate set given once. Stability away from Γ wasn't calculated.", "The static permittivity is for a cell that keeps its shape, so it leaves out any part from a piezoelectric strain.", "The remaining notes are on the crystal's structure and ground state.", "r²SCAN puts Cu's and Ag's filled d levels too high, so such a compound's gap is typically 0.6 to 1.1 eV too narrow, and can close."], "caution": "Some of these results are doubtful; see the notes after them.", "structure": {"cell": {"a": 11.905, "b": 6.869, "c": 6.599}, "sites": [["Cu", "4a", 0, 0.1682, 0], ["Ga", "8b", 0.1553, 0.3238, 0.4846], ["As", "4a", 0, 0.1472, 0.3544], ["Se", "8b", 0.1669, 0.3335, 0.8659]], "relaxed_in": "r²SCAN", "starting_structure": "a calculated one from the Alexandria database"}, "values": {"static_permittivity": 15.4, "electronic_permittivity": 12.1, "ionic_permittivity": 3.3, "refractive_index": 3.48, "principal_refractive_indices": [3.282, 3.489, 3.673], "birefringence": 0.391, "reflectance_below_the_gap": 0.307, "electronic_polarisability_Å3_per_formula_unit": 25.4, "static_permittivity_tensor": [[13.5, 0, 0], [0, 15.1, 0], [0, 0, 17.7]], "electronic_permittivity_tensor": [[10.8, 0, 0], [0, 12.2, 0], [0, 0, 13.5]], "born_charges_e": [{"site": "Cu", "mean": 0.53, "tensor": [[0.45, 0, 0], [0, 0.5, -0.18], [0, 0.28, 0.63]]}, {"site": "Ga", "mean": 2.64, "tensor": [[2.62, 0.12, 0.09], [-0.17, 2.52, 0.19], [-0.21, -0.13, 2.76]]}, {"site": "As", "mean": -1.03, "tensor": [[-1.51, 0, 0], [0, -0.76, 0.27], [0, 0.36, -0.83]]}, {"site": "Se", "mean": -2.38, "tensor": [[-2.1, 0.72, -0.64], [0.6, -2.39, -0.4], [-0.66, -0.44, -2.66]]}], "infrared_active_frequencies_cm-1": [54, 82, 83, 88, 94, 95, 99, 143, 143, 155, 164, 166, 171, 188, 197, 201, 202, 202, 202, 213, 230, 242, 269, 273, 280], "permittivity_that_each_adds": [0.02, 0.03, 0.04, 0.01, 0.02, 0.0, 0.02, 0.03, 0.04, 0.06, 0.04, 0.01, 0.0, 0.0, 1.23, 0.16, 0.02, 0.01, 0.43, 0.81, 0.01, 0.01, 0.02, 0.06, 0.24], "other_optical_frequencies_cm-1": [49, 87, 88, 140, 164, 196, 212, 277], "highest_polar_longitudinal_frequency_cm-1": 291}, "ground_state": {"method": "r²SCAN", "program": "dft", "energy_above_hull_meV_per_atom": 99, "magnetic_order": "none"}, "notes_on_the_results": {"notes": ["The k-mesh may be coarse for the vibrations. It wasn't refined further, since a small error in their forces would change the static permittivity by under 4%.", "The least direct gap is only 0.47 eV in r²SCAN, whose gaps are usually too narrow, so the electronic permittivity and the figures that grow with it may be too large. In our tests r²SCAN's ε∞ was 7% above measurement in GaAs, but 29% in Cu₂O, whose band edge has d states.", "Of the 3.30 that the ions add to the mean permittivity, 1.23 comes from the vibration at 197 cm⁻¹ (kinetic energy 53% Se and 45% Ga), 0.81 from that at 213 cm⁻¹ (53% Se and 44% Ga) and 0.43 from that at 202 cm⁻¹ (52% Se and 47% Ga). The polar vibrations' mean frequency, weighted by what each adds and taken over inverse squares, is 199 cm⁻¹. That leaves out those under 94 cm⁻¹, which together add only 0.09.", "The lowest optical vibration's kinetic energy is 32% Se, 29% Ga, 24% Cu and 15% As, and the highest one's 49% As and 48% Ga."]}, "run_times": {"this_property": ["r²SCAN DFPT Γ-point phonons, permittivity and Born charges with their ground state (12 atoms, 144 k-points, 972-point k-mesh for the density and further k-points of its own for the field's response): 4.8 min on 16 vCPUs (Intel Xeon)."]}}